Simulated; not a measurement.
{"formula": "Mn2CoSi", "space_group": "I4/mmm", "property": "plasma frequency and Fermi velocity", "method": {"name": "r²SCAN", "program": "The DFT code and BoltzTraP2 26.3.1", "known_error": "In our tests on 28 metals, its plasma frequencies missed the measured ones by 13% in the median and were mostly too high, most of all in the magnets Fe and FeSn, at 1.7 and 2.6 times the measured."}, "notes": ["BoltzTraP2 interpolated the bands from 210 irreducible k-points. The sums over the Fermi surface are at 300 K, without spin–orbit coupling. The plasma frequency is Drude's, unscreened. All electrons are taken to have one mean free path λ, which isn't calculated. Correlations that make electrons heavier are left out.", "These are the figures of the magnetic order that is given, and can change much with that order.", "The remaining notes are on the crystal's structure and ground state.", "r²SCAN puts the magnetic metals Cr, Fe and Co too low in energy beside many of their compounds, so one that has been made can seem unstable, most of all where that element is among its competing phases.", "r²SCAN can give a metal moments that are too large, or that the real one lacks, and can choose the wrong order.", "r²SCAN's large moments on Mn made several metals' volumes over 5% too large in our tests."], "values": {"plasma_frequency_eV": 3.05, "rms_fermi_velocity_1e5_m_per_s": 3.64, "resistivity_times_mean_free_path_1e-16_ohm_m2": 20.2, "lowest_plasma_frequency_eV": 2.76, "highest_plasma_frequency_eV": 3.18, "resistivity_times_mean_free_path_along_best_axis_1e-16_ohm_m2": 18.7, "resistivity_times_mean_free_path_along_worst_axis_1e-16_ohm_m2": 24.2, "spin_polarisation_of_current_percent": 100}, "structure": {"cell": {"a": 3.95, "c": 11.72}, "sites": [["Mn", "4c", 0, 0.5, 0], ["Mn", "4e", 0, 0, 0.1283], ["Co", "4d", 0, 0.5, 0.25], ["Si", "4e", 0, 0, 0.3657]], "relaxed_in": "r²SCAN", "starting_structure": "a calculated one from the Alexandria database"}, "ground_state": {"method": "r²SCAN", "program": "dft", "energy_above_hull_meV_per_atom": 52, "magnetic_order": "ferrimagnetic"}, "notes_on_the_results": {"notes": ["The plasma frequency is 3.18 eV in the ab plane and 2.76 along c, with a root mean square of 3.05.", "The resistivity times λ is 18.7 × 10⁻¹⁶ Ω m² in the ab plane and 24.2 along c, with a harmonic mean of 20.2.", "The mean plasma frequency is 3.05 eV for the majority spin and 0.00 eV for the minority spin, which add in squares. In these sums the two spins have 0.31 and 0.00 states per eV and atom. With one relaxation time, the current's spin polarisation is 100%, in favour of the majority spin."]}, "run_times": {"this_property": ["r²SCAN single point with band energies, 3 runs (8 atoms, 972 k-points, spin-polarised): from 9 s (bands at 87 k-points) to 15 s (bands at 320 k-points) on 16 vCPUs (AMD EPYC), summing to 37 s.", "BoltzTraP2, band interpolation and Boltzmann transport, 2 runs (8 atoms, 8 bands): 5 s (87 irreducible k-points) and 5 s (210 irreducible k-points) on 4 vCPUs (AMD EPYC).", "Together these used 11 vCPU-minutes."]}}